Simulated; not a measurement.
{"formula": "Eu2FeH6", "space_group": "Fm-3m", "property": "lattice thermal conductivity", "of": {"temperature_K": 300}, "method": {"name": "the phonons' Boltzmann equation with three-phonon, four-phonon and isotope scattering but none by spins, and wave-like tunnelling between branches, on forces from r²SCAN", "program": "The DFT code, phono3py 4.13 and FourPhonon 1.3, with our own scripts for the force constants", "known_error": "In our test of r²SCAN near 300 K on 44 crystals that are bonded in three dimensions, it lay typically 13% above single crystals' measured values and 50% above polycrystals', and one in ten was off by a factor of 2. None of those was a metal or a magnet, or held hydrogen."}, "notes": ["The conductivity is a mean over directions, for the perfect lattice as it is at 0 K, whether or not that survives to this temperature.", "The force constants were fitted to the forces in 56 randomly displaced supercells, without the long-range forces of Born charges, for which the crystal's gap in r²SCAN is too narrow.", "The forces are those of the ferromagnetic state that was calculated, at 0 K. Heat that the spins carry is left out, and so is their scattering of phonons. That scattering would lower the lattice's part, above all where the spins are disordered. In our test at 300 K, MnF₂, MnO and MnTe, and NiO and Fe₂O₃ with a U, came out at 0.7 to 1.4 times their measured conductivities, but Cr₂O₃ at 3.4 times.", "The strongest bonds set the cubic forces' share, which says little of a loosely held atom.", "The carriers' medians are weighted by the heat that each mode carries, and that of the free path needn't be the product of the other two. These medians follow whichever modes still carry the heat, so more scattering can raise them.", "Branches are counted from the lowest at each wavevector.", "The phonons' mesh has 1,331 wavevectors, and a listed mode's share of the heat is that of all its equivalent wavevectors together. The modes nearest Γ also stand for the longer waves that the mesh misses, so their shares, and those of the lowest frequencies, depend on the mesh.", "Tunnelling between branches is in the conductivity, and is left out of the shares of the heat and of the medians.", "The grains' walls are taken to scatter every phonon.", "The crystal is taken as perfectly ordered, and any mixing of its elements on one kind of site, as in a solid solution, would usually lower the conductivity, and greatly if their masses differ widely.", "Hydrogen's zero-point motion is large, and its effect on the force constants is left out. In our test, r²SCAN gave LiH 1.5 times its measured conductivity, and NaH 3 times a pressed pellet's.", "The heat capacity and the diffusivity too are the vibrations' alone.", "Wavevectors q are in the reciprocal axes of the conventional cell.", "The remaining notes are on the crystal's structure and ground state.", "r²SCAN can make the volume of a compound of divalent Eu 5% too small.", "r²SCAN puts europium's filled 4f states too high, so the real gap may be much wider than r²SCAN's.", "r²SCAN can choose the wrong magnetic order, or give one to a crystal that really has none."], "structure": {"cell": {"a": 7.264}, "sites": [["Eu", "8c", 0.25, 0.25, 0.25], ["Fe", "4a", 0, 0, 0], ["H", "24e", 0.2225, 0, 0]], "relaxed_in": "r²SCAN", "starting_structure": "a calculated one from the Materials Project"}, "values": {"conductivity_W_per_m_K": 13, "isotopically_pure_conductivity_W_per_m_K": 13, "conductivity_in_100_nm_grains_W_per_m_K": 6.3, "frequency_below_which_heat_is_carried_in_100_nm_grains_cm-1": {"50%": 65, "90%": 105}, "percent_of_heat_by_the_lowest_three_branches_in_100_nm_grains": 81, "lattice_thermal_diffusivity_mm2_per_s": 7.0, "isochoric_heat_capacity_MJ_per_m3_K": 1.83, "heat_carriers": {"median_free_path_nm": 100, "median_speed_km_per_s": 2.3, "median_lifetime_ps": 43, "percent_of_heat_capacity_that_carries_half_the_heat": 1.6}, "frequency_below_which_heat_is_carried_cm-1": {"50%": 56, "90%": 91}, "percent_of_heat_by_frequency_cm-1": {"0 to 20": 10, "20 to 40": 13, "40 to 60": 38, "60 to 80": 21, "80 to 100": 11, "100 to 120": 3, "over 120": 3}, "percent_of_heat_by_branch": {"1": 19, "2": 40, "3": 31, "4": 4, "5": 1, "6": 3, "7 to 27": 2}, "modes_that_carry_the_most_heat": [{"branch": 3, "at": "q = (3/11, 1/11, 1/11)", "equivalent_wavevectors": 24, "frequency_cm-1": 56, "speed_km_per_s": 3.7, "lifetime_ps": 63, "percent_of_heat": 7.0}, {"branch": 2, "at": "q = (3/11, 3/11, 1/11)", "equivalent_wavevectors": 24, "frequency_cm-1": 46, "speed_km_per_s": 2.4, "lifetime_ps": 160, "percent_of_heat": 6.5}, {"branch": 1, "at": "q = (1/11, 1/11, 1/11)", "equivalent_wavevectors": 8, "frequency_cm-1": 18, "speed_km_per_s": 2.5, "lifetime_ps": 180, "percent_of_heat": 4.1}, {"branch": 2, "at": "q = (1/11, 1/11, 1/11)", "equivalent_wavevectors": 8, "frequency_cm-1": 18, "speed_km_per_s": 2.5, "lifetime_ps": 180, "percent_of_heat": 4.1}, {"branch": 2, "at": "q = (5/11, 3/11, 1/11)", "equivalent_wavevectors": 48, "frequency_cm-1": 59, "speed_km_per_s": 2.2, "lifetime_ps": 60, "percent_of_heat": 3.9}, {"branch": 2, "at": "q = (2/11, 2/11, 0)", "equivalent_wavevectors": 12, "frequency_cm-1": 31, "speed_km_per_s": 2.5, "lifetime_ps": 120, "percent_of_heat": 3.3}, {"branch": 3, "at": "q = (2/11, 2/11, 0)", "equivalent_wavevectors": 12, "frequency_cm-1": 47, "speed_km_per_s": 3.6, "lifetime_ps": 54, "percent_of_heat": 3.2}, {"branch": 3, "at": "q = (2/11, 0, 0)", "equivalent_wavevectors": 6, "frequency_cm-1": 36, "speed_km_per_s": 4.2, "lifetime_ps": 65, "percent_of_heat": 3.0}], "heat_capacity_weighted_anharmonic_linewidth_percent_of_frequency": 2.3, "cubic_forces_at_classical_thermal_displacements_percent_of_harmonic": 20, "four_phonon_percent_of_heat_carrying_phonons_scattering": 7, "tunnelling_percent_of_conductivity": 1}, "ground_state": {"method": "r²SCAN", "program": "dft", "energy_above_hull_meV_per_atom": 0, "magnetic_order": "ferromagnetic"}, "notes_on_the_results": {"notes": ["The conductivity would be 9% higher without four-phonon scattering, and 3% lower in the relaxation-time approximation.", "Our own correction for the longest sound waves, which phono3py's mesh samples poorly, gives 9% of the conductivity.", "By the fitted force constants, the lowest optical mode at Γ is 106 cm⁻¹, with 100% of its kinetic energy on Eu; and the lowest mode of the waves that double the cell, at X, is 66 cm⁻¹, moving the atoms mostly along the wavevector, with 100% of its kinetic energy on Eu. A mode can be low because its atoms are heavy, so these shares needn't show which atom is held most loosely.", "A separate calculation of its harmonic spectrum, by frozen waves, found no imaginary mode at its own wavevectors."]}, "run_times": {"this_property": ["Drawing of randomly displaced supercells: 1 s on 4 vCPUs (AMD EPYC).", "r²SCAN single point, 60 runs (spin-polarised): from 22 s (27 atoms, 60 k-points) to 1.8 min (45 atoms, 84 k-points) on 16 vCPUs, summing to 45 min.", "phono3py and FourPhonon, phonon Boltzmann transport with three-phonon scattering and randomly sampled four-phonon processes, after a fit of force constants to given forces (9 atoms, 1,331 three-phonon q-points): 66 s on 16 vCPUs (AMD EPYC).", "Together these used 12 vCPU-hours."]}}